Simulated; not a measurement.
{"formula": "Sr2AgZnN", "space_group": "P2_1/m", "property": "Bader charges", "method": {"name": "r²SCAN, with Bader's analysis of the density", "program": "our DFT code", "known_error": "In our tests on over 100 crystals, our DFT code's and VASP's mean charges of an element differed by 0.01 e in the median, and by about 0.3 e at most, in perchlorates, where our DFT code's match a calculation with all the electrons."}, "notes": ["A Bader charge is not an oxidation state: in a salt it's usually smaller, and in an alloy it also counts how the atoms share the space.", "Our own script averages the atoms' charges, and gives any maximum of the density on a bond between two like atoms of a non-metal or metalloid to those atoms.", "Electrons between the atoms, as in an electride, count as an atom's unless the density has a maximum there."], "structure": {"cell": {"a": 7.294, "b": 4.031, "c": 8.62, "beta": 108.68}, "sites": [["Sr", "2e", 0.1876, 0.25, 0.3738], ["Sr", "2e", 0.1912, 0.25, 0.9618], ["Ag", "2e", 0.6804, 0.25, 0.303], ["Zn", "2e", 0.5478, 0.25, 0.7492], ["N", "2e", 0.8253, 0.25, 0.8339]], "relaxed_in": "r²SCAN", "starting_structure": "a calculated one from the Alexandria database"}, "values": {"mean_charges_e": {"Sr": 1.39, "Ag": -1.06, "Zn": 0.08, "N": -1.8}, "mean_basin_volumes_Å3": {"Sr": 20.6, "Ag": 37.8, "Zn": 21.2, "N": 19.8}}, "ground_state": {"method": "r²SCAN", "program": "our DFT code", "energy_above_hull_meV_per_atom": 68, "magnetic_order": "none"}, "run_times": {"this_property": ["Our DFT code, r²SCAN single point with Bader charges (10 atoms, 360 k-points): 14 s on 16 vCPUs (AMD EPYC)."]}}